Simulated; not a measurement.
{"formula": "WNiRh2", "space_group": "I4/mmm", "property": "optical response and colour of a metal", "method": {"name": "r²SCAN", "program": "dft", "known_error": "In our tests on 21 metals, its reflectance near 633 nm missed the measured one by 4 percentage points in the median, but by 19 to 28 in copper, TiN and AuAl₂, and in an earlier test by 38 in VN."}, "notes": ["The spectrum is that of independent particles, without local fields or spin–orbit coupling. The free electrons' damping isn't calculated, but taken as 0.1 eV. The transitions between bands are smeared by 0.1 eV, and their lifetimes, which would smooth peaks and dips, are left out.", "A reflectance is a flat surface's at normal incidence, and the colour is that of its mirror reflection in daylight. They and ε are means over polarisations. The film is free-standing and has that mean ε, and the sunlight is AM1.5G. The sphere is far smaller than the wavelength, and a value for a range is a mean over photon energy.", "The lowest plasmon is taken as the first energy at which ε₁ rises through zero with an ε₂ under 2, or under 5 if that zero is sharp."], "structure": {"cell": {"a": 3.815, "c": 7.352}, "sites": [["W", "2a", 0, 0, 0], ["Ni", "2b", 0, 0, 0.5], ["Rh", "4d", 0, 0.5, 0.25]], "relaxed_in": "r²SCAN", "starting_structure": "a calculated one from the Alexandria database"}, "values": {"unscreened_plasma_energy_of_free_electrons_eV": 5.02, "least_unscreened_plasma_energy_over_polarisations_eV": 4.78, "polarisation_of_plasmon_and_onset": "along c", "lowest_plasmon_eV": null, "interband_onset_eV": null, "reflectance_percent": {"450 nm": 64, "550 nm": 59, "633 nm": 59, "650 nm": 60}, "permittivity_at_633_nm": {"ε1": 7.3, "ε2": 35}, "interband_ε2": {"0.5 eV": 83, "0.75 eV": 51, "1 eV": 42, "1.25 eV": 35, "1.5 eV": 31, "2 eV": 34, "3 eV": 40, "5 eV": 8.2}, "colour_CIELAB": {"L*": 81, "a*": 2, "b*": -4, "C*": 4}, "sunlight_absorbed_by_an_opaque_piece_percent": 36, "daylight_through_a_10_nm_film_percent": 12, "width_of_hyperbolic_range_eV": 0.0, "absorption_of_a_small_sphere_in_water_um2_per_um3": {"400 to 700 nm": 6.6, "700 to 1350 nm": 3.7}, "mean_interband_ε2_from_800_to_2500_nm": 44}, "ground_state": {"method": "r²SCAN", "program": "dft", "energy_above_hull_meV_per_atom": 45, "magnetic_order": "none"}, "notes_on_the_results": {"notes": ["The free electrons' plasma energy is 5.02 eV (4.8 across c and 5.5 along c). The plasmon is given for light polarised along c, where the crystal conducts best. That polarisation's ε₁ first rises through zero at 1.15 eV, but with an ε₂ of 35 that is too damped to count as a plasmon. That polarisation has no plasmon up to 24 eV.", "Up to 8 eV, the mean ε₂ of the transitions between bands has a local peak of 41 at 2.9 eV. For light polarised along c, the ε₂ of the transitions between bands is already over 1 at 0.3 eV, the lowest energy that is looked at, so no onset is given.", "At 633 nm, depending on the polarisation, it reflects 61% across c and 56% along c, a contrast of 4 points by the unrounded values.", "The absorption of a small sphere of it in water has no strong, clear peak between 0.5 and 5 eV, but rises to 56 μm² per μm³ by 5 eV. The sphere's plasmon needs ε₁ near −3.5 and a small ε₂.", "From 2.68 eV to 2.95 eV, ε₁ is negative for one polarisation and positive for another, and that is the widest of several such stretches. But to count as hyperbolic it has to be larger in size than ε₂ in both, and no such range is 0.05 eV wide. Within that stretch it comes nearest at 2.86 eV, where ε is −4.7 + 39i across c and 6.0 + 45i along c.", "The remaining notes are on the crystal's structure and ground state.", "The crystal lies 45 meV per atom above another structure of this formula, one from Alexandria in space group Pmmn."]}, "run_times": {"this_property": ["r²SCAN single point with independent-particle optics (4 atoms, 1,024 k-points, 72 bands, k·p interpolation between the k-points): 44 s on 4 vCPUs (Intel Xeon)."]}}